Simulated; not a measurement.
{"formula": "Na5Cr3F14", "space_group": "P2_1/c", "property": "electric field gradients and quadrupole couplings", "method": {"name": "r²SCAN+U (U = 1 eV on Cr)", "program": "dft", "known_error": "In our tests on 74 crystals, none a known magnet or with a U, 83 quadrupole couplings lay typically 10% from the measured ones, but small ones can be far off, and in four salts with nearly degenerate d orbitals Fe's Mössbauer splittings were mostly 1.6 to 3 times too large."}, "notes": ["The gradients are for atoms at rest. Vzz is the tensor's principal value of largest size. A coupling is the size of eQVzz/h, for the isotope's tabulated quadrupole moment Q (Stone, IAEA, INDC(NDS)-0833, 2021). A site's number counts its element's sites in the structure's order.", "The gradients are those of the magnetic state, whose order, uneven filling of the orbitals or slight distortion can give a site a gradient or an asymmetry that the structure's symmetry forbids. Where it makes a site's atoms differ, the largest is given. An NQR line leaves out the hyperfine field of that order, which would split it.", "The remaining notes are on the crystal's structure and ground state.", "In our tests on five chlorides and bromides, the gap in r²SCAN with a U was up to 1.5 eV too narrow. We have tested no fluoride, whose gap may be several eV too narrow.", "r²SCAN+U can choose the wrong magnetic order, or give one to a crystal that really has none."], "caution": "The crystal's structure or ground state is in some doubt; see the notes after the results.", "structure": {"cell": {"a": 7.242, "b": 7.169, "c": 12.626, "beta": 124.38}, "sites": [["Na", "2a", 0, 0, 0], ["Na", "4e", 0.0101, 0.2314, 0.7361], ["Na", "4e", 0.4903, 0.6907, 0.2498], ["Cr", "2b", 0.5, 0, 0], ["Cr", "2c", 0, 0, 0.5], ["Cr", "2d", 0.5, 0, 0.5], ["F", "4e", 0.1052, 0.6601, 0.1431], ["F", "4e", 0.1491, 0.2097, 0.6086], ["F", "4e", 0.1819, 0.5038, 0.3842], ["F", "4e", 0.255, 0.5847, 0.0035], ["F", "4e", 0.3028, 0.0522, 0.3234], ["F", "4e", 0.4554, 0.5674, 0.63], ["F", "4e", 0.4811, 0.2478, 0.5495]], "relaxed_in": "r²SCAN+U (U = 1 eV on Cr)", "starting_structure": "a measured one from the Crystallography Open Database"}, "values": {"sites": {"Na1": {"Vzz_1e21_V_per_m2": 1.13, "asymmetry": 0.28, "Vzz_axis": "at 86° to its shortest bond (to F)", "isotope": "23Na", "quadrupole_coupling_size_MHz": 2.85, "highest_NQR_line_MHz": 1.44}, "Na2": {"Vzz_1e21_V_per_m2": 1.08, "asymmetry": 0.36, "Vzz_axis": "at 83° to its shortest bond (to F)", "isotope": "23Na", "quadrupole_coupling_size_MHz": 2.71, "highest_NQR_line_MHz": 1.39}, "Na3": {"Vzz_1e21_V_per_m2": 1.29, "asymmetry": 0.45, "Vzz_axis": "at 82° to its shortest bond (to F)", "isotope": "23Na", "quadrupole_coupling_size_MHz": 3.25, "highest_NQR_line_MHz": 1.68}, "Cr1": {"Vzz_1e21_V_per_m2": 4.65, "asymmetry": 0.19, "isotope": "53Cr", "quadrupole_coupling_size_MHz": 16.9, "highest_NQR_line_MHz": 8.49}, "Cr2": {"Vzz_1e21_V_per_m2": 4.19, "asymmetry": 0.24, "isotope": "53Cr", "quadrupole_coupling_size_MHz": 15.2, "highest_NQR_line_MHz": 7.66}, "Cr3": {"Vzz_1e21_V_per_m2": -4.13, "asymmetry": 0.23, "isotope": "53Cr", "quadrupole_coupling_size_MHz": 15.0, "highest_NQR_line_MHz": 7.55}, "F1": {"Vzz_1e21_V_per_m2": 8.17, "asymmetry": 0.17}, "F2": {"Vzz_1e21_V_per_m2": 7.89, "asymmetry": 0.07}, "F3": {"Vzz_1e21_V_per_m2": 7.9, "asymmetry": 0.12}, "F4": {"Vzz_1e21_V_per_m2": 10.6, "asymmetry": 0.17}, "F5": {"Vzz_1e21_V_per_m2": 7.71, "asymmetry": 0.1}, "F6": {"Vzz_1e21_V_per_m2": 8.48, "asymmetry": 0.1}, "F7": {"Vzz_1e21_V_per_m2": 10.3, "asymmetry": 0.45}}}, "ground_state": {"method": "r²SCAN+U", "program": "dft", "energy_above_hull_meV_per_atom": 6, "magnetic_order": "antiferromagnetic", "kind_of_order_is_decided_in_this_method": false}, "notes_on_the_results": {"notes": ["The remaining notes are on the crystal's structure and ground state.", "The magnetic order is undecided, since the lowest states are too close to rank with confidence.", "The gap depends on the order: in r²SCAN+U and on the same k-points, another state, with a net moment of 3.0 μB per formula unit, has a gap that is 0.06 eV narrower."]}, "run_times": {"this_property": ["r²SCAN+U single point with electric field gradients (44 atoms, 72 k-points, spin-polarised): 83 s on 16 vCPUs (AMD EPYC)."]}}